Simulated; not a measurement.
{"film": "amorphous In–Ga–Zn oxide (In:Ga:Zn = 1:2:1)", "defect": "an oxygen vacancy", "method": "Plane-wave PAW DFT in VASP 6.6.1, with the potentials In_d, Ga_d_GW, Zn, O and H, at 450 eV, in a periodic amorphous cell of about 72 metal atoms, made self-consistent at the one k-point (¼, ¼, ¼). Each run begins with a rough one in PBEsol, which in a charged cell gives a BRMIX warning, as it starts from neutral atoms. Every run is a single point at a structure that r²SCAN relaxed in our DFT code, in a cell that a learned potential had quenched. A defect's structure is a minimum from a search about one site. It needn't be the lowest there, nor its charge the stable one. The cell has one defect for about 100 O, and a uniform background cancels any charge. Its O are matched to the perfect film's by the least movement, which also names any vacant site, and a distance from the defect is from the nearest of that site and its H. r²SCAN and LAK are meta-GGAs, and HSE06 is a screened hybrid. A quadrupole coupling, as NMR sees it, is C_Q = eQV_zz/h, where V_zz is the largest principal value in size of the electric field gradient at the nucleus, with the atoms at rest and no spin. η is that tensor's asymmetry, from 0 to 1, and near 1 the sign of C_Q means little. Q is 2.85783 for ²H, −25.58 for ¹⁷O, 772 for ¹¹⁵In, 107 for ⁷¹Ga and 122 for ⁶⁷Zn, in mb (Pyykkö, Mol. Phys. 116, 1328, 2018), the last good to 8%. The cores are frozen, so their polarisation is left out. The atoms described are any H, any hydroxyl's O, the nearest metal to any H on metal and, where electrons are trapped, the nearby metal or pair of metals whose spheres gain most s electrons in r²SCAN. Beside an H, those must also match the metals that hold the electrons in our DFT code. If that leaves no O or no metal, the most changed one is added, which is that within 4 Å whose 1s level the defect moves most, up or down. In, Ga and Zn count as bonded to O within 2.65, 2.35 and 2.5 Å, and to H within 2.45, 2.2 and 2.25, and H to O within 1.3.", "film's_making": "The film is modelled by 8 cubic, periodic and stoichiometric cells of 171 atoms, with no surface and no hydrogen of their own. A learned potential cooled each from a melt, at 10 K/ps from 1,900 to 700 K, at no pressure. r²SCAN relaxed the cells to zero pressure, though a cube keeps a shear stress of about 1 GPa, and aged them: it put a vacancy (neutral, and +2) or a proton at each O, or a hydride beside each metal atom, relaxed, undid that and relaxed again, and kept any form that was over 0.04 eV lower with no O–O or metal–metal bond. A wider search can still find lower ones. A sputtered or ALD film isn't made so, and its structure may differ.", "known_errors": "Against PySCF's r²SCAN with all electrons in 11 small molecules, the gradients at In, Ga and Zn were on average 10 to 12% too small with the usual potentials, and 2 to 4% with semicore ones, which free the next s and p shells. With either they were about 4% too small at O, and 3% too large at H. In four cells of amorphous InGaZnO₄, semicore potentials raised In's by 10%, Ga's by 9% and Zn's by 4%. No value here is corrected for that. In five defects' cells with the usual potentials, a cutoff of 600 eV or four k-points moved an element's in r²SCAN by under 1% on average. No larger cell was tried, and no second code has repeated a film.", "lab_check": "Against seven measured couplings of Zn, Ga and O in crystalline oxides and hydroxides, r²SCAN's median miss was 20%, which misses our bar of 15%, LAK's 20% and HSE06's 18%. r²SCAN's were 20 to 26% too small at three Ga, 43% at the one Zn, and up to 17% too large at three O. With semicore potentials, which we tried afterwards, its median miss was 18%. We found none at In or H, or in a film.", "series": "Quadrupole couplings: oxygen vacancies in amorphous In–Ga–Zn oxide (In:Ga:Zn = 1:2:1)", "cell": {"name": "cell 8, site 164, from a later search", "atoms_with_no_defect": "In18 Ga36 Zn18 O99", "side_Å": 12.93, "film's_density_g/cm³": 5.66}, "charge": "+2", "metals_about_the_vacant_site_in_the_perfect_film": "InGa2Zn", "atoms_within_4_Å_of_the_defect_or_described_below,_by_their_numbers_in_this_cell,_xyz_in_Å": "the vacant site: 0.00 0.00 0.00; O 114: -1.64 0.21 0.62; In 5: -1.21 -1.85 0.19; O 164: 0.43 1.71 -1.41; Ga 50: 1.85 1.30 -0.31; Ga 19: -0.74 1.53 1.53; O 163: 1.19 1.38 1.51; Zn 62: -0.37 0.25 -2.38; O 129: -0.60 -1.57 -1.84; O 72: 2.58 -0.33 -0.75; O 75: 0.75 -2.78 0.25; Ga 27: -3.12 0.50 -0.44; O 116: -2.36 0.84 -2.17; O 108: -0.82 -2.15 2.39; O 169: -0.88 3.15 0.71; Zn 70: 2.73 -1.94 0.39; Zn 59: 1.98 0.13 2.83; Ga 24: -0.50 3.34 -1.09; O 137: 2.32 -1.68 2.32; O 98: -3.38 -1.26 -1.03; In 2: 0.73 -3.22 -1.89; O 158: -1.26 1.52 3.26; Ga 18: 0.88 -2.92 2.33", "about_this_form": ["The film doesn't go back once this defect is undone, so its changes include a lasting rearrangement."], "nuclei": [{"nucleus": "¹⁷O of atom 163", "is": "the most changed O within 4 Å", "neighbours_(and_how_many_O_each_metal_has)": "Ga at 1.93 Å (4 O), Ga at 1.93 Å (4 O), Zn at 1.99 Å (4 O), Zn at 2.20 Å (4 O)", "from_the_defect_Å": 2.36, "in_the_perfect_film": "Zn at 1.95 Å (4 O), Ga at 1.95 Å (5 O), Ga at 2.02 Å (5 O), Zn at 2.03 Å (4 O)", "moved_from_there_Å": 0.28, "in_the_perfect_film_in_r²SCAN": {"C_Q_MHz": -2.31, "η": 0.69}, "C_Q_MHz": {"r²SCAN": 2.11, "LAK": 1.94, "HSE06": 2.24}, "η": {"r²SCAN": 0.91, "LAK": 0.97, "HSE06": 0.88}}, {"nucleus": "⁷¹Ga of atom 27", "is": "the most changed metal within 4 Å", "neighbours": "O at 1.83, 1.84, 1.87 and 1.92 Å; nearest metal In at 3.09 Å", "from_the_defect_Å": 3.19, "in_the_perfect_film": "O at 1.82, 1.84, 1.88 and 1.88 Å; nearest metal In at 3.13 Å", "moved_from_there_Å": 0.3, "in_the_perfect_film_in_r²SCAN": {"C_Q_MHz": 20.6, "η": 0.02}, "C_Q_MHz": {"r²SCAN": 15.1, "LAK": -15.1, "HSE06": -15.9}, "η": {"r²SCAN": 1.0, "LAK": 0.99, "HSE06": 0.99}}], "other_atoms_within_4_Å": {"columns": "the atom (and its neighbours), its distance from the defect in Å, C_Q in MHz in the perfect film in r²SCAN, the same here in r²SCAN, LAK and HSE06, and η here in r²SCAN", "rows": ["O 114 (InGa2, was Ga3) 1.77 -2.75 5.96 5.57 6.20 0.27", "In 5 (6 O) 2.21 -139 162 159 172 0.80", "O 164 (Ga2Zn, was Ga3Zn) 2.26 2.93 5.37 5.00 5.55 0.31", "Ga 50 (4 O, was 5 O) 2.28 12.9 -9.9 -9.8 -10.4 0.75", "Ga 19 (4 O, was 5 O) 2.29 -15.0 17.6 17.6 18.2 0.74", "Zn 62 (4 O, was 5 O) 2.42 -17.6 -23.2 -23.5 -24.0 0.47", "O 129 (In2Zn, was In3Zn) 2.49 -2.21 4.22 3.88 4.44 0.48", "O 72 (InGaZn) 2.70 4.47 5.85 5.50 6.07 0.43", "O 75 (In2GaZn) 2.89 2.28 3.45 3.16 3.67 0.60", "O 116 (InGa2Zn) 3.31 3.52 2.89 2.80 2.91 0.49", "O 108 (InGa2) 3.32 4.55 3.81 3.56 3.92 0.91", "O 169 (Ga2Zn) 3.35 5.55 4.81 4.47 5.01 0.48", "Zn 70 (5 O) 3.38 -17.4 -7.5 -7.7 -7.8 0.28", "Zn 59 (4 O) 3.46 32.3 24.8 25.3 25.0 0.45", "Ga 24 (4 O) 3.54 16.9 15.1 15.1 15.6 0.66", "O 137 (GaZn3) 3.68 -2.88 -3.35 -3.23 -3.47 0.52", "O 98 (In3Ga) 3.75 -2.30 2.83 -2.74 3.01 0.98", "In 2 (5 O) 3.80 78 -97 -95 -102 0.83", "O 158 (Ga2Zn) 3.81 4.15 5.66 5.17 5.90 0.34", "Ga 18 (5 O, was 4 O) 3.84 12.2 -7.2 -7.3 -7.5 0.66"]}, "run_times": ["r²SCAN ground state, with core levels and field gradients, in VASP, 2 runs (170 to 171 atoms): 720 to 737 s each on 16 vCPUs (Intel Xeon).", "LAK ground state, with core levels and field gradients, in VASP (170 atoms): 921 s on 16 vCPUs (AMD EPYC).", "HSE06 ground state, with core levels and field gradients, in VASP (170 atoms): 3,384 s on 16 vCPUs (AMD EPYC)."]}